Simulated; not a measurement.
{"formula": "BaZnF4", "space_group": "Cmc2_1", "property": "a first look at the mean thermal expansion and, from orthorhombic up, each axis's", "method": {"name": "quasi-harmonic phonons in a learned potential, starting from the crystal as relaxed in r²SCAN", "program": "the learned potential PET-OMAD", "settings": {"potential": "PET-OMAD"}, "run_in": "PET-OMAD", "in_general": "The potential, not DFT, relaxes the crystal, whose phonons are calculated with it pulled and pushed. Grüneisen's relation gives the expansion, at the volume of 0 K. A potential's phonons can change erratically with strain. Which axis expands most is often wrong. The potential gives the forces and stresses. Our own scripts relax the crystal and take its compliance and force constants by finite differences, phonopy interpolates those, and the scripts sum over the modes.", "caveats": ["In our test PET-OMAD ranked the axes rightly for only 11 of 22 crystals. It leaves out electrons, spins, defects, melting and other changes of phase, and any anharmonicity beyond the modes' shift with strain."]}, "caution": "Some of these results are doubtful; see the notes after them.", "structure": {"cell": {"a": 4.212, "b": 14.5, "c": 5.822}, "sites": [["Ba", "4a", 0, 0.1464, 0], ["Zn", "4a", 0, 0.4121, 0.0375], ["F", "4a", 0, 0.0779, 0.5483], ["F", "4a", 0, 0.3012, 0.2396], ["F", "4a", 0, 0.3311, 0.7672], ["F", "4a", 0, 0.4718, 0.3612]], "relaxed_in": "r²SCAN", "starting_structure": "a measured one from the Crystallography Open Database"}, "values": {"mean_linear_thermal_expansion_at_300_K_by_a_learned_potential_in_10⁻⁶/K": null, "mean_linear_thermal_expansion_from_300_to_1000_K_by_a_learned_potential_in_10⁻⁶/K": null, "mean_Grüneisen_parameter_at_300_K_by_a_learned_potential": null, "thermal_pressure_coefficient_at_300_K_by_a_learned_potential_in_MPa/K": null, "Reuss_bulk_modulus_at_300_K_by_a_learned_potential_in_GPa": null, "heat_capacity_at_constant_pressure_at_300_K_by_a_learned_potential_in_J/(K·mol_of_atoms)": null, "thermal_expansion_along_a_at_300_K_by_a_learned_potential_in_10⁻⁶/K": null, "thermal_expansion_along_b_at_300_K_by_a_learned_potential_in_10⁻⁶/K": null, "thermal_expansion_along_c_at_300_K_by_a_learned_potential_in_10⁻⁶/K": null}, "notes_on_the_results": {"notes": ["Thermal expansion, quasi-harmonic to first order, in the learned potential PET-OMAD, which learned PBEsol. The potential itself relaxed the crystal, to 14.81 Å³ per atom, and every value here is for that structure, which DFT didn't relax. The expansion isn't settled, since some modes change so steeply with strain that the approximation fails by 300 K, as it does near a soft mode or in a very anharmonic crystal. Taken at face value it gives a mean linear coefficient of 82.5 × 10⁻⁶/K. The numbers that follow may be far off, and aren't counted as results. The phonons are on a dense mesh, with the crystal pulled and pushed a little. The axes are those of its cell in Cmc2_1, with a = 4.19, b = 14.56 and c = 5.83 Å. The values along them are very unsure: the length of our pulls alone can part two equivalent directions by 10 × 10⁻⁶/K, as it did when hcp Zr was treated as orthorhombic. In our test PET-OMAD ranked the axes rightly for only 11 of 22 crystals. It leaves out electrons, spins, defects, melting and other changes of phase, and any anharmonicity beyond the modes' shift with strain.", "At 300 K the mean linear coefficient is 82.5 × 10⁻⁶/K: −109 along a, 305 along b and 51.2 along c. The mean coefficient is 74.7 at 100 K and 80.5 at 200 K. By 400 K its length along an axis has changed by over 1.7%, beyond which this first-order theory isn't trusted. At face value, and if the crystal stays solid, it gives an average of 83.9 from 300 to 1000 K, which isn't counted as a result. The modes and the stiffness are kept as at 0 K, so a real crystal's coefficient usually rises further when hot.", "At 300 K the coefficient is the mean Grüneisen parameter, 5.58, times the heat capacity, 2.51 J/(K cm³), over three times the bulk modulus, 56.6 GPa by Reuss's bound, all at the volume that zero-point motion gives at 0 K. The first two multiply to the thermal pressure coefficient, by which the pressure rises at fixed volume: 14.01 MPa/K.", "The lowest third of the modes, at 88 cm⁻¹ on average and with 42% of their kinetic energy on Ba, have a Grüneisen parameter of 13.17, and add 70.4 × 10⁻⁶/K to the mean coefficient. For the middle third (192 cm⁻¹, 73% on F) those are 1.20 and 6.1, and for the highest (335 cm⁻¹, 89% on F) 1.38 and 6.0.", "If the cell were held, the thermal pressure would grow by 2.89 along a, 19.22 along b and 8.86 along c, in MPa/K. The compliances that turn that into strain, at the volume of 0 K, are S₁₁ = 13.5, S₂₂ = 19.6, S₃₃ = 24.0, S₁₂ = −3.36, S₁₃ = −9.39 and S₂₃ = −6.99 per TPa.", "Zero-point motion changes the static crystal's volume by +1.00%, and warming to 300 K by a further +7.05%. That takes the bulk modulus from the static crystal's 56.3 GPa to 51.8. The heat capacity at 300 K is 22.6 J/(K·mol of atoms) at constant volume, and 32.0 at constant pressure."]}, "run_times": {"this_calculation": ["The learned potential PET-OMAD, relaxation (12 atoms): 9 s on 4 vCPUs (Intel Xeon).", "The learned potential PET-OMAD, relaxation, and quasi-harmonic phonons in supercells (12-atom unit cell): 88 s on 4 vCPUs (Intel Xeon).", "Together these used 6.5 vCPU-minutes."]}}